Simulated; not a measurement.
{"formula": "YAu3Al7", "space_group": "R-3c", "property": "relaxed structure and formation energy", "method": {"name": "r²SCAN", "program": "our DFT code", "known_error": "On alloys and other crystals with few anions or none in our tests, it missed measured formation enthalpies by 0.05 eV per atom and volumes by 1.5% on average. Its competing phases and elements may have used any of our builds. Put on one zero, their energies agreed within 0.13 meV per atom in nine of ten, but about one magnetic run in fifty ended in another state."}, "notes": ["A learned potential took the relaxation's first steps, and DFT finished it. No distortion of lower symmetry was looked for, except any that an order of spins or orbitals brings, so the crystal may be unstable against one.", "The values with spin–orbit coupling rest on a further run, with no atom moved. All the others leave it out. In our tests on six compounds, our DFT code and VASP differed by 0.01 eV per atom on average in the coupling's effect on the formation energy.", "The hull is built from a list of measured and predicted phases of these elements, in the same method. Most of those were relaxed by a learned potential and then loosely by DFT, which in a few left the potential's cell as it was.", "In our tests the cohesive energies of 22 transition metals missed by 0.4 eV per atom on average, and a compound carries its elements' errors in proportion.", "The states at the Fermi level are averaged over about 0.1 eV.", "A label such as Al1 counts that element's sites, in the structure's order.", "The formation energy is relative to hcp Y (ferromagnetic in r²SCAN, unlike the real metal; the moments lower that metal by about 40 meV per Y atom), fcc Au and fcc Al.", "Our list of phases has no other structure of this formula, so none was compared."], "structure": {"cell": {"a": 8.054, "c": 20.966}, "sites": [["Y", "6b", 0, 0, 0], ["Au", "18e", 0.3251, 0, 0.25], ["Al", "6a", 0, 0, 0.25], ["Al", "36f", 0.0099, 0.2049, 0.1372]], "relaxed_in": "r²SCAN", "before_relaxation": {"source": "a calculated one from the Alexandria database", "space_group": "R-3c", "cell": {"a": 8.099, "c": 21.139}, "sites": [["Y", "6b", 0, 0, 0], ["Au", "18e", 0.3237, 0, 0.25], ["Al", "6a", 0, 0, 0.25], ["Al", "36f", 0.0106, 0.2069, 0.1368]]}}, "values": {"formation_energy_eV_per_atom": -0.564, "energy_above_hull_meV_per_atom": 0, "cohesive_energy_eV_per_atom": 4.16, "band_gap_eV": 0.0, "states_at_fermi_level_per_eV_per_atom": 0.18, "unenhanced_sommerfeld_coefficient_mJ_per_K2_per_mol_of_atoms": 0.42, "density_g_per_cm3": 7.35, "volume_Å3_per_atom": 17.85, "magnetic_order": "none", "formation_energy_with_spin_orbit_eV_per_atom": -0.597, "band_gap_with_spin_orbit_eV": 0.0, "states_at_fermi_level_with_spin_orbit_per_eV_per_atom": 0.17, "dimensions_of_bonding": 3, "is_polar": false, "nearest_neighbours_Å": {"Au–Al": 2.57, "Y–Au": 3.23}, "neighbours": {"Y": "6 Au at 3.23 Å and 12 Al (6 at 3.30 and 6 at 3.36 Å)", "Au": "7 Al at 2.57 to 2.65 Å and 2 Y at 3.23 Å", "Al1": "3 Au at 2.62 Å and 6 Al at 2.86 Å", "Al2": "3 Au (1 at 2.57, 1 at 2.59 and 1 at 2.65 Å), 5 Al at 2.79 to 2.88 Å and 2 Y at 3.30 and 3.36 Å"}, "lowest_mixture_of_other_formulas": [{"formula": "AuAl2", "space_group": "Fm-3m", "share_of_atoms": 0.545, "formation_energy_eV_per_atom": -0.483, "structure_is_from": "the Materials Project"}, {"formula": "YAuAl3", "space_group": "I4mm", "share_of_atoms": 0.455, "formation_energy_eV_per_atom": -0.65, "structure_is_by_analogy": true}], "energy_above_that_mixture_meV_per_atom": -5}, "notes_on_the_results": {"notes": ["The relaxed crystal is itself among the listed phases, one built by analogy with a form of TbAu₃Al₇.", "No lower state came from starting with parallel spins."]}, "run_times": {"relaxation_and_ground_state": ["The learned potential PET-MAD, first guess at the structure, which DFT may not use (22 atoms): 13 s on 4 vCPUs (AMD EPYC).", "Our DFT code, r²SCAN single point, 2 runs (22 atoms): 14 s (108 k-points, light settings) and 19 s (3×3×3 k-mesh, spin-polarised) on 4 vCPUs (AMD EPYC).", "Our DFT code, r²SCAN single point, 3 runs (22 atoms): from 9 s to 10 s (both of those: 108 k-points, spin-polarised, light settings) on 16 vCPUs (AMD EPYC), summing to 28 s.", "Our DFT code, r²SCAN relaxation (22 atoms, 100 k-points, 5 steps): 11 s on 16 vCPUs (AMD EPYC).", "Our DFT code, r²SCAN single point with band energies (22 atoms, 5×5×5 k-mesh, bands at 65 k-points): 13 s on 16 vCPUs (AMD EPYC).", "Our DFT code, r²SCAN single point with density of states (22 atoms, 4×4×4 k-mesh, 8×8×8 k-mesh for the density of states): 11 s on 16 vCPUs (AMD EPYC).", "Our DFT code, r²SCAN+SOC single point with density of states (22 atoms, 4×4×4 k-mesh, 8×8×8 k-mesh for the density of states): 39 s on 16 vCPUs (AMD EPYC).", "Together these used 30 vCPU-minutes."]}}